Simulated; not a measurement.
{"formula": "MgIn2SnAs4", "space_group": "I-42m", "property": "point defect", "of": {"defect": "Li on Mg's site"}, "method": {"name": "HSE06 supercell at one k-point, with the atoms held where r²SCAN+rVV10 left them after a search in PBEsol, and corrected for its size", "program": "VASP 6.6.1, with our DFT code for the band gap and the permittivities, and pydefect 0.10.1 for the correction", "known_error": "Only two deep acceptors' levels were checked, which were 0.06 and 0.13 eV deeper than measured."}, "notes": ["Charges from +1 to −1 were calculated, in a supercell of 48 atoms whose images lie 11.3 Å apart. There, at one mean-value k-point, away from Γ, VASP relaxed eight defect structures with PBEsol, and then, with r²SCAN+rVV10, the best at each charge that the defect held. A relaxation stops, often at its first step in the second functional, once it is predicted to gain under 4 meV more in the first or 8 meV in the second, and that gain is counted. One that runs out of steps may have up to 50 meV left. The size correction (after Kumagai and Oba) uses a static permittivity of 13.5 to 13.7 by axis.", "Only the nearest neighbours are listed, so longer bonds may be left out.", "A shallow level's depth isn't the hybrid's own, since the model takes its mass and permittivity from the study in r²SCAN."], "caution": "Some of these results are doubtful; see the notes after them.", "structure": {"cell": {"a": 6.075, "c": 12.02}, "sites": [["Mg", "2a", 0, 0, 0], ["In", "4d", 0, 0.5, 0.25], ["Sn", "2b", 0, 0, 0.5], ["As", "8i", 0.2493, 0.2493, 0.1229]], "relaxed_in": "r²SCAN+rVV10", "starting_structure": "a calculated one, made by putting other elements into a structure from the Materials Project or the Crystallography Open Database and relaxing it with the learned potential PET-OMat"}, "values": {"host_band_gap_eV": 0.92, "stable_charges": [0, -1], "transition_levels": [{"charges": "0/-1", "above_valence_band_eV": 0.03, "below_conduction_band_eV": 0.89, "kind": "shallow acceptor"}]}, "ground_state": {"method": "r²SCAN+rVV10", "program": "our DFT code", "energy_above_hull_meV_per_atom": 0, "magnetic_order": "none"}, "notes_on_the_results": {"notes": ["VASP then ran HSE06 on two of the defect's structures and on the perfect cell, with the atoms held. Those are the states that were stable in r²SCAN or might become so, and the hybrid hasn't tested any other charge. The valence-band top is the perfect cell's highest level, moved by r²SCAN's step from its k-point to the true top, and the gap of 0.9 eV is HSE06's by our DFT code. These values leave out spin–orbit coupling, which narrows the ground state's gap by 0.10 eV.", "As the Fermi level rises through the gap, the defect's charge goes from 0 to −1. (0/−1) is shallow: no deeper state of its hole was found, and a hydrogen-like model with a calculated band mass of 0.39 free-electron masses binds it by roughly 0.029 eV. No positive state was found to be stable in the gap.", "Counting from the valence-band top, the study from r²SCAN+rVV10's energies, in the same gap, has (0/−1) shallow, about 0.029 eV from the valence-band top by a hydrogen-like model.", "At a charge of −1, it has 4 As at 2.49 Å, where Mg had 4 As at 2.60 Å.", "In HSE06 some of the charge is in a band at a charge of 0, so that state is left out.", "These further numbers aren't settled. A state at a charge of 0 isn't counted, since some of the charge is in a band. If it is counted, then by HSE06's own states, at 0 and −1, (0/−1) lies 0.15 eV above the valence-band top. The energy of so spread a hole depends on the cell. At its one k-point, the perfect crystal's highest filled level lies 0.14 eV below the valence-band top, and the hole gains up to 0.10 eV by exchange with itself.", "The remaining notes are on the crystal's structure and ground state.", "At its size, the gap in r²SCAN+rVV10 is typically 20 to 40% too narrow, by our tests, and can be under half the real one."]}, "run_times": {"this_property": ["Our DFT code, r²SCAN single point, 2 runs (8 atoms): 7 s (75 k-points) and 7 s (200 k-points) on 4 vCPUs.", "Our DFT code, r²SCAN single point with band energies, 3 runs (8 atoms): from 8 s (5×5×5 k-mesh, bands at 3 k-points) to 20 s (5×5×5 k-mesh, bands at 70 k-points) on 4 vCPUs, summing to 36 s.", "Our DFT code, HSE06 single point (8 atoms, 75 k-points): 20 s on 16 vCPUs (AMD EPYC).", "Our DFT code, r²SCAN DFPT Γ-point phonons, permittivity and Born charges with their ground state (8 atoms, 200 k-points, further k-points of its own for the field's response): 6 s on one H100 GPU.", "pydefect, finite-size charge corrections, 8 runs: 2 s each on 4 vCPUs (AMD EPYC), summing to 16 s.", "Its runs, timed or not, include those on the perfect crystal, and the semilocal search for the defect's structures."]}}